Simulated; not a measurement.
{"formula": "Cu2CoSnS4", "space_group": "I-42m", "property": "relaxed structure and ground state", "method": {"name": "rev-vdW-DF2", "program": "VASP 6.6.1", "in_general": "The crystal is relaxed with density functional theory in VASP, a plane-wave PAW code, using rev-vdW-DF2, a nonlocal van der Waals functional, with spin. DFT starts from a learned potential's guess (PET-MAD or PET-OMat) where that lies near the starting structure, and from the starting structure too where the guess goes far. A few collinear magnetic orders are tried wherever a moment survives, and the relaxation keeps the starting symmetry unless such an order lowers it. All this is at 0 K, for perfectly ordered crystals, without zero-point energy, spin–orbit coupling or a Hubbard U. VASP gives the energies, forces and stresses, and our own optimiser moves the atoms and the cell, with the stress corrected for the finite cutoff.", "caveats": ["This functional's exchange is a GGA's, which makes a magnetic insulator's gap far too narrow, or closes it. In our test rev-vdW-DF2 gave NiCl₂ 1.0 eV, where HSE06 gave 4.2.", "The ground state's runs didn't search the filling of the open d or f shell, so a state of lower energy, perhaps with a gap, may have been missed."]}, "notes": ["This functional's exchange is a GGA's, which makes a magnetic insulator's gap far too narrow, or closes it. In our test rev-vdW-DF2 gave NiCl₂ 1.0 eV, where HSE06 gave 4.2."], "caution": "Some of these results are doubtful; see the notes after them.", "values": {"volume_Å3_per_atom": 19.31, "density_g_per_cm3": 4.65, "formation_energy_eV_per_atom": -0.357, "band_gap_eV": 0.0, "magnetic_order": "antiferromagnetic", "net_spin_moment_μB_per_formula_unit": 0.0, "largest_atomic_spin_moment_μB": 1.87}, "structure": {"cell": {"a": 5.389, "c": 10.641}, "sites": [["Cu", "4d", 0, 0.5, 0.25], ["Co", "2a", 0, 0, 0], ["Sn", "2b", 0, 0, 0.5], ["S", "8i", 0.2294, 0.2294, 0.1313]], "relaxed_in": "rev-vdW-DF2", "starting_structure": "a measured one from the Crystallography Open Database", "before_relaxation": {"space_group": "I-42m", "cell": {"a": 5.396, "c": 10.789}, "sites": [["Cu", "4d", 0, 0.5, 0.25], ["Co", "2a", 0, 0, 0], ["Sn", "2b", 0, 0, 0.5], ["S", "8i", 0.2421, 0.2421, 0.1332]]}}, "measured": ["Measured at an unlisted temperature: a = 5.396 Å and c = 10.789 Å (Gulay et al., Journal of Alloys and Compounds 377, 306, 2004; COD 1533607). The relaxed volume is 1.6% smaller. In the measured cell, the relaxed fractional coordinates put every atom within 0.10 Å of its measured place. One Co atom's 4 nearest S in the measured crystal lie at a mean of 2.34 Å, and in the relaxed one the same atoms lie at a mean of 2.24 Å. Either the calculation or the measurement may be at fault, since published coordinates are often much less sure than the cell."], "notes_on_the_results": {"notes": ["Relaxed Cu₂CoSnS₄: space group I-42m, 8 atoms in the primitive cell, 19.31 Å³ per atom, 4.65 g/cm³", "Neighbours: Cu has 4 S at 2.29 Å [CuS₄ tetrahedron]. Co has 4 S at 2.24 Å [CoS₄ tetrahedron, angles 103 to 113°]. Sn has 4 S at 2.49 Å [SnS₄ tetrahedron]. S has 1 Co at 2.24 Å, 2 Cu at 2.29 Å and 1 Sn at 2.49 Å. The shortest Cu–Co distance is 3.79 Å, Cu–Sn 3.79 Å, Cu–Cu 3.81 Å and Co–Sn 3.81 Å.", "Formation energy: −0.357 eV per atom, from fcc Cu (space group Fm-3m), ferromagnetic hcp Co (space group P6_3/mmc), grey Sn (space group Fd-3m) and orthorhombic S₈ (space group Fddd).", "Magnetism: antiferromagnetic, with no net moment. Spins are opposed in half of the Co–Co pairs at 5.39 Å and in half at 6.54 Å. The spins form alternating (101) layers, 4.8 Å apart. The moments within atomic spheres, whose radii are about 0.4 of each atom's shortest bond and so grow with it, are Cu ±0.04, Co ±1.87, S ±0.05 μB.", "This is the lowest state found from seven collinear starts. On the structure relaxed from parallel spins, rougher runs with fewer k-points give the states these energies in meV per Co, by the share of Co–Co pairs that are opposed: this order (half at 5.40 Å and half at 6.54 Å), −59; none at 5.40 Å and all at 6.54 Å, −49; all at 5.40 Å and half at 6.54 Å, −33; parallel, 0. With each relaxed and with the full k-points, this state lies 60 meV per Co below parallel spins. The list leaves out the state without moments, which lies at +386.", "By our own fit to the orders' energies, the couplings compete. So a non-collinear order, which this search leaves out, is likely to be lower.", "This order shifts atoms by up to 0.01 Å, which is averaged out in the structure above.", "Band gap (rev-vdW-DF2): none, or under 0.05 eV, as the valence and conduction bands touch or nearly do. They are at most 0.03 eV apart, and the search goes no further. The density of states at the Fermi level, averaged over about 0.1 eV, is 0.08 per eV per atom."]}, "run_times": {"this_calculation": ["VASP, rev-vdW-DF2 single point, 9 runs (8 atoms): from 42 s (147 k-points, light settings) to 2.3 min (288 k-points, spin-polarised) on 16 vCPUs, summing to 12 min.", "VASP, rev-vdW-DF2 single point, 5 runs (16 atoms, spin-polarised): from 83 s (72 k-points, light settings) to 3.9 min (108 k-points, light settings) on 32 vCPUs, summing to 15 min.", "The learned potential PET-OMat, finite-difference Hessian to precondition DFT's relaxation, 4 runs: from 10 s (16 atoms) to 12 s (8 atoms) on 4 vCPUs (AMD EPYC), summing to 43 s.", "VASP, rev-vdW-DF2 relaxation, 3 runs (8 atoms, spin-polarised): from 7.0 min (147 k-points, 4 steps) to 8.0 min (288 k-points, 3 steps) on 16 vCPUs, summing to 22 min.", "VASP, rev-vdW-DF2 relaxation (16 atoms, 64 k-points, spin-polarised, 3 steps): 9.1 min on 32 vCPUs (AMD EPYC).", "VASP, rev-vdW-DF2 single point with band energies (16 atoms, 64 k-points, bands at 197 k-points, spin-polarised): 18 min on 32 vCPUs (Intel Xeon).", "Together these used 32 vCPU-hours."]}}